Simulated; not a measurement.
{"formula": "ZnSe", "space_group": "F-43m", "property": "the elastic constants, and the bulk, shear and Young's moduli", "method": {"name": "small strains, starting from the crystal as relaxed in BEEF-vdW", "program": "VASP 6.6.1", "run_in": "BEEF-vdW", "as_run": ["VASP strained the relaxed crystal, in BEEF-vdW."], "in_general": "The cell is strained slightly along each independent direction, its atoms are relaxed, and the elastic constants are read from the stresses, in the ground state's own method and magnetic order. The moduli are Hill's means for a dense polycrystal at 0 K. They say how a perfect crystal gives at first, and nothing of when it yields or breaks. Our DFT code, VASP or ABINIT gives the forces and stresses, and our own scripts fit the constants to them. Outside our DFT code they also relax the atoms, and they correct VASP's stress for its cutoff."}, "notes": ["VASP strained the relaxed crystal, in BEEF-vdW."], "values": {"bulk_modulus_in_GPa": 53, "shear_modulus_in_GPa": 26, "Young's_modulus_in_GPa": 67}, "structure": {"cell": {"a": 5.776}, "sites": [["Zn", "4a", 0, 0, 0], ["Se", "4c", 0.25, 0.25, 0.25]], "relaxed_in": "BEEF-vdW", "starting_structure": "a measured one from the Crystallography Open Database"}, "notes_on_the_results": {"notes": ["Elastic constants in GPa (atoms relaxed under strains of about 1%): C₁₁ = 74.7, C₁₂ = 41.8, C₄₄ = 35.8.", "A polycrystal, by Hill's mean: bulk modulus 52.8 GPa, shear modulus 26.2 GPa, Young's modulus 67.5 GPa, Poisson's ratio 0.29."]}, "run_times": {"this_calculation": ["The learned potential PET-OMat, finite-difference Hessian to precondition DFT's relaxation, 2 runs (2 atoms): 8 to 9 s each on 4 vCPUs (AMD EPYC).", "VASP, BEEF-vdW relaxation in a fixed cell for the elastic constants, 2 runs (2 atoms, 7×7×7 k-mesh, 2 steps): 24 to 38 s each on 16 vCPUs (AMD EPYC).", "Together these used 18 vCPU-minutes."]}}